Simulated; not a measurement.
{"material": "amorphous Ta₀.₉Sr₀.₁O₂.₃₅ on GaAs", "family": "amorphous insulators on silicon, germanium and other cubic channels", "design": {"channel": "GaAs", "host": "Ta", "guest": "Sr", "share": 0.1, "nitrogen": 0}, "what": "one periodic stack of amorphous Ta₀.₉Sr₀.₁O₂.₃₅ and GaAs(001), with two interfaces", "formula": "Ga48Sr4Ta34As40O101", "method": "A stack is periodic, with two abrupt interfaces on GaAs(001), and has no native oxide, interlayer, hydrogen or fixed charge. Both of the channel's faces end in Ga. The insulator has just enough extra anions to take the electrons of the faces' cut bonds. The insulator was melted and quenched between the faces by the learned potential PET-MAD, with every mass set to 25 u, under restraints that keep the channel whole, its back bonds free of anions, the anions apart and the film unpolarised. Then r²SCAN relaxed it for up to about eight steps at one k-point, with the channel's inner planes held, and lined up the two sides by the potentials at their atoms. The insulator's edges are medians over 6 cells of the glass alone, which PET-MAD quenched and r²SCAN relaxed. They are from PBE0 with 1/ε∞ of exact exchange, in one snapshot of PET-MAD's zero-point and 300 K vibrations. The channel's edges are HSE06's at r²SCAN's lattice, with the valence edge raised as spin–orbit coupling raises r²SCAN's. The code is our DFT code, but for the channel's lattice and spin–orbit shift and the glass's ε∞, which are VASP's.", "check_against_measurements": {"summary": "This method failed its check, against internal photoemission from one group on 12 channels and photoemission from seven groups on silicon. Between channels, a change in the insulator's conduction edge over the channel's valence edge was 0.68 eV off (root mean square), where 0.5 was allowed and predicting no change gives 0.70. A change of insulator was 0.69 eV off for electrons, against 0.64, and 0.87 for holes, against 0.92. Without silica, both were about twice as far off as predicting no change. Against internal photoemission, the conduction edges of insulators other than silica lay 0.5 eV too low on silicon, on average, and 0.5 eV too high on germanium. Barriers for holes were 0.7 eV too high on average, and Al₂O₃'s and HfO₂'s on silicon 0.9 to 2.3 eV too high. Nine of the alloy channels weren't compared, SiGe among them. The channel's gap, which the barrier for electrons subtracts, is unchecked, as are the density, the permittivity and the bonds.", "properties": {}}, "caveats": ["The potential feels no long-range field, and it sets where the ions near the interface end up, and so the interface's dipole. Melting eight pairs again in r²SCAN moved their mean barriers by up to 0.7 eV, and the standard errors leave that out.", "A stack has a gap if r²SCAN gives it over 0.3 eV at its one k-point. The others are averaged in, and the mean is unsound if they are the majority.", "By our own rule, a cell is partly crystallised if its cations' strongest Bragg peak is over half a perfect crystal's. Glassy ones have 0.15 to 0.4 of it, and some lie between.", "The hybrid's gaps of these glasses can miss those of real films by about 2 eV either way. Silica's is 9.9 eV against a measured 8.9 (Afanas'ev and Stesmans, 2000)."], "this_stack": {"electron_barrier_ev": 0.475, "hole_barrier_ev": 4.028, "r2scan_gap_at_one_k_point_ev": 1.062}, "mean_of_all_stacks": {"electron_barrier_ev": 1.074, "hole_barrier_ev": 3.429, "percent_with_a_gap": 100.0}, "partly_crystallised": false, "strongest_bragg_peak_of_the_cations": 0.239, "mean_atom_of_the_channel_faces": {"bonds_to_insulator_anions": 2.062, "bonds_to_insulator_cations": 0.0, "bonds_along_the_face": 0.0, "share_with_under_four_bonds": 0.0}, "largest_force_left_ev_angstrom": 0.122, "quench_ps": 13.8, "structure_from_learned_potential": {"lattice_angstrom": [[11.336, 0.0, 0.0], [0.0, 11.336, 0.0], [0.0, 0.0, 33.103]], "sites_fractional": [["Ga", 0.0319, 0.0543, 0.4315], ["Ga", 0.2442, 0.2543, 0.4222], ["Ga", 0.9862, 0.4727, 0.4306], ["Ga", 0.2615, 0.7789, 0.4264], ["Ga", 0.4707, 0.9651, 0.4256], ["Ga", 0.7666, 0.2762, 0.4306], ["Ga", 0.4643, 0.4684, 0.432], ["Ga", 0.7315, 0.7429, 0.4258], ["As", 0.1203, 0.3802, 0.3816], ["As", 0.3756, 0.1224, 0.3854], ["As", 0.1203, 0.8916, 0.3875], ["As", 0.3701, 0.6231, 0.3885], ["As", 0.6197, 0.3775, 0.3888], ["As", 0.87, 0.1283, 0.3878], ["As", 0.6156, 0.8677, 0.3822], ["As", 0.8776, 0.6235, 0.39], ["Ga", 0.9959, 0.2481, 0.3426], ["Ga", 0.2493, 0.0026, 0.3423], ["Ga", 0.9998, 0.7532, 0.3453], ["Ga", 0.2501, 0.5031, 0.3424], ["Ga", 0.5015, 0.2484, 0.3437], ["Ga", 0.7488, 0.9983, 0.3438], ["Ga", 0.4947, 0.7415, 0.342], ["Ga", 0.7495, 0.5024, 0.3447], ["As", 0.125, 0.125, 0.2997], ["As", 0.375, 0.375, 0.2997], ["As", 0.125, 0.625, 0.2997], ["As", 0.375, 0.875, 0.2997], ["As", 0.625, 0.125, 0.2997], ["As", 0.875, 0.375, 0.2997], ["As", 0.625, 0.625, 0.2997], ["As", 0.875, 0.875, 0.2997], ["Ga", 0.0, 0.0, 0.2568], ["Ga", 0.25, 0.25, 0.2568], ["Ga", 0.0, 0.5, 0.2568], ["Ga", 0.25, 0.75, 0.2568], ["Ga", 0.5, 0.0, 0.2568], ["Ga", 0.75, 0.25, 0.2568], ["Ga", 0.5, 0.5, 0.2568], ["Ga", 0.75, 0.75, 0.2568], ["As", 0.125, 0.375, 0.214], ["As", 0.375, 0.125, 0.214], ["As", 0.125, 0.875, 0.214], ["As", 0.375, 0.625, 0.214], ["As", 0.625, 0.375, 0.214], ["As", 0.875, 0.125, 0.214], ["As", 0.625, 0.875, 0.214], ["As", 0.875, 0.625, 0.214], ["Ga", 0.0, 0.25, 0.1712], ["Ga", 0.25, 0.0, 0.1712], ["Ga", 0.0, 0.75, 0.1712], ["Ga", 0.25, 0.5, 0.1712], ["Ga", 0.5, 0.25, 0.1712], ["Ga", 0.75, 0.0, 0.1712], ["Ga", 0.5, 0.75, 0.1712], ["Ga", 0.75, 0.5, 0.1712], ["As", 0.125, 0.125, 0.1284], ["As", 0.375, 0.375, 0.1284], ["As", 0.125, 0.625, 0.1284], ["As", 0.375, 0.875, 0.1284], ["As", 0.625, 0.125, 0.1284], ["As", 0.875, 0.375, 0.1284], ["As", 0.625, 0.625, 0.1284], ["As", 0.875, 0.875, 0.1284], ["Ga", 0.9925, 0.0068, 0.0867], ["Ga", 0.2452, 0.257, 0.0833], ["Ga", 0.9971, 0.5032, 0.0846], ["Ga", 0.2519, 0.7459, 0.0857], ["Ga", 0.5004, 0.9984, 0.0851], ["Ga", 0.7535, 0.2469, 0.0862], ["Ga", 0.4961, 0.504, 0.0837], ["Ga", 0.748, 0.7497, 0.083], ["As", 0.133, 0.3997, 0.0415], ["As", 0.3707, 0.1202, 0.0414], ["As", 0.1158, 0.8744, 0.0487], ["As", 0.3742, 0.6327, 0.0385], ["As", 0.6297, 0.3745, 0.0459], ["As", 0.8732, 0.1247, 0.0412], ["As", 0.6261, 0.8813, 0.0401], ["As", 0.8626, 0.6139, 0.0385], ["Ga", 0.9936, 0.2757, 0.0076], ["Ga", 0.2575, 0.9689, 0.0049], ["Ga", 0.9946, 0.7489, 0.0055], ["Ga", 0.2302, 0.5544, 0.9871], ["Ga", 0.5232, 0.2332, 0.0059], ["Ga", 0.721, 0.0335, 0.9943], ["Ga", 0.482, 0.7828, 0.9946], ["Ga", 0.7678, 0.4445, 0.9941], ["Ta", 0.9226, 0.5092, 0.7123], ["O", 0.892, 0.5466, 0.7674], ["O", 0.7576, 0.9879, 0.9401], ["O", 0.5737, 0.4835, 0.6272], ["O", 0.2896, 0.5231, 0.5147], ["Ta", 0.8835, 0.3803, 0.6222], ["O", 0.1803, 0.9719, 0.9516], ["O", 0.547, 0.0065, 0.6282], ["Ta", 0.638, 0.8764, 0.7549], ["O", 0.5544, 0.7751, 0.8836], ["Ta", 0.6602, 0.0037, 0.6699], ["O", 0.6289, 0.1525, 0.9769], ["Ta", 0.2013, 0.7977, 0.9335], ["O", 0.547, 0.7436, 0.7617], ["O", 0.3147, 0.1656, 0.594], ["O", 0.1186, 0.6884, 0.9729], ["O", 0.7508, 0.854, 0.796], ["O", 0.056, 0.8231, 0.9058], ["O", 0.1295, 0.1715, 0.4496], ["O", 0.8812, 0.8149, 0.5372], ["Ta", 0.581, 0.3461, 0.5878], ["O", 0.5123, 0.4808, 0.4865], ["Sr", 0.4727, 0.4081, 0.8272], ["Ta", 0.6119, 0.9186, 0.9081], ["O", 0.2308, 0.3377, 0.7879], ["O", 0.3222, 0.074, 0.6643], ["O", 0.9161, 0.8441, 0.9685], ["O", 0.4682, 0.9664, 0.5389], ["O", 0.5645, 0.1758, 0.569], ["O", 0.6947, 0.4476, 0.9432], ["O", 0.074, 0.2506, 0.8884], ["O", 0.4276, 0.6299, 0.8407], ["O", 0.5421, 0.9046, 0.9566], ["O", 0.7414, 0.8928, 0.7103], ["O", 0.2469, 0.8349, 0.7004], ["Ta", 0.855, 0.811, 0.6574], ["O", 0.3054, 0.791, 0.8846], ["O", 0.6747, 0.1466, 0.6895], ["Ta", 0.3652, 0.353, 0.9249], ["O", 0.4573, 0.223, 0.5016], ["O", 0.3289, 0.5018, 0.7119], ["O", 0.6099, 0.0212, 0.7804], ["O", 0.0395, 0.2055, 0.8181], ["O", 0.8126, 0.1647, 0.8133], ["O", 0.3433, 0.9168, 0.5979], ["O", 0.3264, 0.8391, 0.9776], ["Ta", 0.1451, 0.1264, 0.927], ["O", 0.4512, 0.333, 0.9706], ["O", 0.9642, 0.0355, 0.4851], ["O", 0.9106, 0.7576, 0.6106], ["O", 0.7028, 0.2276, 0.4799], ["Ta", 0.3114, 0.7297, 0.8215], ["O", 0.3252, 0.6847, 0.7667], ["O", 0.1515, 0.6159, 0.6762], ["O", 0.23, 0.385, 0.6371], ["O", 0.6603, 0.041, 0.8666], ["O", 0.9594, 0.3057, 0.583], ["Ta", 0.9345, 0.1591, 0.8611], ["O", 0.3413, 0.365, 0.4502], ["O", 0.505, 0.7082, 0.5249], ["O", 0.0314, 0.6234, 0.5479], ["O", 0.5668, 0.0301, 0.4637], ["Ta", 0.3407, 0.0204, 0.85], ["O", 0.0944, 0.1887, 0.9742], ["O", 0.5049, 0.6522, 0.6821], ["O", 0.4591, 0.9957, 0.8867], ["O", 0.0033, 0.8711, 0.6831], ["O", 0.8939, 0.3623, 0.9779], ["Ta", 0.4378, 0.0495, 0.5873], ["Ta", 0.356, 0.3601, 0.5131], ["Sr", 0.6024, 0.3492, 0.6997], ["O", 0.7297, 0.3116, 0.6207], ["Sr", 0.707, 0.6722, 0.8416], ["O", 0.2813, 0.3633, 0.866], ["O", 0.7051, 0.7336, 0.6534], ["O", 0.1616, 0.7136, 0.4643], ["Ta", 0.1858, 0.4515, 0.69], ["O", 0.916, 0.6848, 0.8363], ["O", 0.3693, 0.8695, 0.4514], ["Ta", 0.4368, 0.6587, 0.9075], ["O", 0.7264, 0.0266, 0.5282], ["O", 0.9261, 0.6667, 0.6918], ["O", 0.5197, 0.6705, 0.9548], ["O", 0.8193, 0.2572, 0.8856], ["O", 0.4506, 0.7159, 0.6018], ["O", 0.6504, 0.6537, 0.4626], ["O", 0.6748, 0.4605, 0.8555], ["O", 0.4713, 0.2795, 0.6447], ["O", 0.6471, 0.4317, 0.5476], ["Ta", 0.0134, 0.6117, 0.8043], ["Ta", 0.5849, 0.6469, 0.6251], ["O", 0.448, 0.4959, 0.9018], ["O", 0.3517, 0.1523, 0.8152], ["Ta", 0.3173, 0.2208, 0.7602], ["Ta", 0.1555, 0.6122, 0.5073], ["Ta", 0.1411, 0.3319, 0.8387], ["O", 0.7914, 0.4366, 0.694], ["O", 0.0681, 0.4957, 0.479], ["Ta", 0.682, 0.3555, 0.8976], ["O", 0.2964, 0.1949, 0.9228], ["Ta", 0.7442, 0.0206, 0.8211], ["Ta", 0.6206, 0.5882, 0.5129], ["O", 0.0646, 0.7199, 0.7576], ["O", 0.0042, 0.4174, 0.6654], ["O", 0.8906, 0.3579, 0.4513], ["O", 0.3014, 0.0514, 0.7451], ["O", 0.4264, 0.3759, 0.5668], ["O", 0.8619, 0.5292, 0.6017], ["O", 0.7706, 0.825, 0.8921], ["Ta", 0.0969, 0.7499, 0.7044], ["O", 0.675, 0.6582, 0.5758], ["O", 0.1627, 0.6684, 0.8284], ["O", 0.7976, 0.9639, 0.6403], ["O", 0.798, 0.5864, 0.5169], ["O", 0.533, 0.2901, 0.8909], ["Ta", 0.3965, 0.8024, 0.5547], ["Ta", 0.596, 0.1311, 0.505], ["O", 0.5165, 0.9363, 0.7067], ["Ta", 0.3505, 0.9634, 0.7025], ["O", 0.7951, 0.8637, 0.4573], ["Ta", 0.4498, 0.613, 0.7331], ["Ta", 0.9004, 0.9026, 0.9169], ["O", 0.2426, 0.4318, 0.9495], ["Ta", 0.8737, 0.6546, 0.5607], ["O", 0.255, 0.7472, 0.5391], ["O", 0.079, 0.456, 0.7343], ["O", 0.9772, 0.0639, 0.9118], ["O", 0.0472, 0.4638, 0.8322], ["Ta", 0.3163, 0.245, 0.6445], ["O", 0.4623, 0.2736, 0.7535], ["Sr", 0.015, 0.2725, 0.5081], ["O", 0.2901, 0.6455, 0.9363], ["O", 0.2552, 0.272, 0.7037], ["O", 0.893, 0.9908, 0.8507], ["O", 0.5393, 0.5004, 0.7561], ["O", 0.2199, 0.2897, 0.5228], ["Ta", 0.8417, 0.9376, 0.5031], ["O", 0.3405, 0.8951, 0.8119], ["O", 0.1954, 0.0351, 0.8729]]}, "structure_after_r2scan": {"lattice_angstrom": [[11.336, 0.0, 0.0], [0.0, 11.336, 0.0], [0.0, 0.0, 33.103]], "sites_fractional": [["Ga", 0.0353, 0.0447, 0.4294], ["Ga", 0.2438, 0.2481, 0.4203], ["Ga", 0.9908, 0.4742, 0.4292], ["Ga", 0.2707, 0.7812, 0.4256], ["Ga", 0.4764, 0.9661, 0.4229], ["Ga", 0.7723, 0.2791, 0.4283], ["Ga", 0.4627, 0.4623, 0.4284], ["Ga", 0.7346, 0.7382, 0.4222], ["As", 0.1216, 0.3781, 0.3809], ["As", 0.3776, 0.121, 0.3839], ["As", 0.1244, 0.8876, 0.3866], ["As", 0.3701, 0.6212, 0.3879], ["As", 0.6213, 0.3756, 0.387], ["As", 0.8721, 0.1259, 0.3877], ["As", 0.6196, 0.867, 0.3805], ["As", 0.8829, 0.6227, 0.388], ["Ga", 0.9956, 0.247, 0.342], ["Ga", 0.2497, 0.0022, 0.3414], ["Ga", 0.0022, 0.7531, 0.3439], ["Ga", 0.2499, 0.5026, 0.3417], ["Ga", 0.5023, 0.2484, 0.3424], ["Ga", 0.7502, 0.9997, 0.3429], ["Ga", 0.4945, 0.7403, 0.3415], ["Ga", 0.7502, 0.5024, 0.3437], ["As", 0.125, 0.125, 0.2997], ["As", 0.375, 0.375, 0.2997], ["As", 0.125, 0.625, 0.2997], ["As", 0.375, 0.875, 0.2997], ["As", 0.625, 0.125, 0.2997], ["As", 0.875, 0.375, 0.2997], ["As", 0.625, 0.625, 0.2997], ["As", 0.875, 0.875, 0.2997], ["Ga", 0.0, 0.0, 0.2568], ["Ga", 0.25, 0.25, 0.2568], ["Ga", 0.0, 0.5, 0.2568], ["Ga", 0.25, 0.75, 0.2568], ["Ga", 0.5, 0.0, 0.2568], ["Ga", 0.75, 0.25, 0.2568], ["Ga", 0.5, 0.5, 0.2568], ["Ga", 0.75, 0.75, 0.2568], ["As", 0.125, 0.375, 0.214], ["As", 0.375, 0.125, 0.214], ["As", 0.125, 0.875, 0.214], ["As", 0.375, 0.625, 0.214], ["As", 0.625, 0.375, 0.214], ["As", 0.875, 0.125, 0.214], ["As", 0.625, 0.875, 0.214], ["As", 0.875, 0.625, 0.214], ["Ga", 0.0, 0.25, 0.1712], ["Ga", 0.25, 0.0, 0.1712], ["Ga", 0.0, 0.75, 0.1712], ["Ga", 0.25, 0.5, 0.1712], ["Ga", 0.5, 0.25, 0.1712], ["Ga", 0.75, 0.0, 0.1712], ["Ga", 0.5, 0.75, 0.1712], ["Ga", 0.75, 0.5, 0.1712], ["As", 0.125, 0.125, 0.1284], ["As", 0.375, 0.375, 0.1284], ["As", 0.125, 0.625, 0.1284], ["As", 0.375, 0.875, 0.1284], ["As", 0.625, 0.125, 0.1284], ["As", 0.875, 0.375, 0.1284], ["As", 0.625, 0.625, 0.1284], ["As", 0.875, 0.875, 0.1284], ["Ga", 0.9962, 0.0031, 0.0868], ["Ga", 0.249, 0.2535, 0.0841], ["Ga", 0.9972, 0.504, 0.0854], ["Ga", 0.2521, 0.7463, 0.0869], ["Ga", 0.5017, 0.9981, 0.0859], ["Ga", 0.7543, 0.2466, 0.0871], ["Ga", 0.4979, 0.5021, 0.0849], ["Ga", 0.7514, 0.7487, 0.084], ["As", 0.1309, 0.3939, 0.0425], ["As", 0.3745, 0.1197, 0.0412], ["As", 0.1225, 0.8743, 0.0474], ["As", 0.3739, 0.6303, 0.041], ["As", 0.6345, 0.3769, 0.0469], ["As", 0.8752, 0.1229, 0.0425], ["As", 0.6306, 0.8805, 0.0421], ["As", 0.8689, 0.6162, 0.038], ["Ga", 0.9896, 0.2728, 0.0081], ["Ga", 0.2659, 0.9674, 0.0042], ["Ga", 0.0083, 0.7454, 0.0043], ["Ga", 0.227, 0.5402, 0.9948], ["Ga", 0.5323, 0.2301, 0.0083], ["Ga", 0.7284, 0.0311, 0.9965], ["Ga", 0.4866, 0.7754, 0.999], ["Ga", 0.7731, 0.4521, 0.996], ["Ta", 0.9502, 0.483, 0.7085], ["O", 0.9685, 0.5295, 0.7646], ["O", 0.7675, 0.991, 0.9402], ["O", 0.5867, 0.4727, 0.6272], ["O", 0.2942, 0.5171, 0.5152], ["Ta", 0.8989, 0.3555, 0.6072], ["O", 0.191, 0.9736, 0.9502], ["O", 0.5758, 0.005, 0.6239], ["Ta", 0.6631, 0.8717, 0.7522], ["O", 0.5716, 0.7659, 0.8883], ["Ta", 0.6869, 0.9935, 0.6663], ["O", 0.6306, 0.1436, 0.9782], ["Ta", 0.2133, 0.799, 0.9326], ["O", 0.5721, 0.7384, 0.7616], ["O", 0.3347, 0.1521, 0.5942], ["O", 0.1381, 0.6828, 0.9715], ["O", 0.771, 0.8522, 0.795], ["O", 0.0644, 0.8228, 0.9063], ["O", 0.1325, 0.1619, 0.4477], ["O", 0.8792, 0.823, 0.5436], ["Ta", 0.5882, 0.349, 0.5842], ["O", 0.5104, 0.4687, 0.4831], ["Sr", 0.4958, 0.3943, 0.8292], ["Ta", 0.6288, 0.9154, 0.912], ["O", 0.2554, 0.2982, 0.7899], ["O", 0.3382, 0.0543, 0.664], ["O", 0.9262, 0.8433, 0.969], ["O", 0.4883, 0.9599, 0.5356], ["O", 0.5774, 0.1772, 0.5656], ["O", 0.7023, 0.4601, 0.9449], ["O", 0.0842, 0.2555, 0.8907], ["O", 0.4432, 0.6323, 0.8441], ["O", 0.5622, 0.8806, 0.9593], ["O", 0.772, 0.8926, 0.71], ["O", 0.2647, 0.8132, 0.6989], ["Ta", 0.8751, 0.791, 0.6593], ["O", 0.2963, 0.8427, 0.8784], ["O", 0.7046, 0.1367, 0.6854], ["Ta", 0.3815, 0.3525, 0.928], ["O", 0.4584, 0.2162, 0.5009], ["O", 0.3522, 0.4812, 0.726], ["O", 0.6355, 0.0201, 0.7743], ["O", 0.0479, 0.2022, 0.8204], ["O", 0.818, 0.1696, 0.8173], ["O", 0.3742, 0.9094, 0.597], ["O", 0.3353, 0.8371, 0.9763], ["Ta", 0.1556, 0.1322, 0.9289], ["O", 0.4683, 0.3377, 0.9731], ["O", 0.9675, 0.0207, 0.4822], ["O", 0.9256, 0.7192, 0.6143], ["O", 0.7065, 0.2393, 0.4786], ["Ta", 0.3348, 0.7367, 0.8235], ["O", 0.3464, 0.6847, 0.769], ["O", 0.1537, 0.5732, 0.6914], ["O", 0.2485, 0.3676, 0.6445], ["O", 0.6573, 0.0172, 0.8611], ["O", 0.9785, 0.2509, 0.5776], ["Ta", 0.9425, 0.1604, 0.8631], ["O", 0.3397, 0.3596, 0.4486], ["O", 0.5383, 0.7037, 0.5243], ["O", 0.0421, 0.6472, 0.5437], ["O", 0.5782, 0.0394, 0.4578], ["Ta", 0.3613, 0.9996, 0.8587], ["O", 0.0924, 0.1875, 0.9753], ["O", 0.5193, 0.6271, 0.6856], ["O", 0.4743, 0.0, 0.8982], ["O", 0.0248, 0.8516, 0.6829], ["O", 0.8912, 0.3602, 0.9784], ["Ta", 0.4638, 0.0462, 0.5837], ["Ta", 0.3578, 0.3547, 0.5105], ["Sr", 0.622, 0.3358, 0.7021], ["O", 0.7421, 0.304, 0.6129], ["Sr", 0.7178, 0.6705, 0.8405], ["O", 0.3058, 0.3437, 0.8682], ["O", 0.7191, 0.7234, 0.6619], ["O", 0.1735, 0.7202, 0.4651], ["Ta", 0.2238, 0.4133, 0.6996], ["O", 0.9252, 0.6611, 0.8373], ["O", 0.3805, 0.8695, 0.4506], ["Ta", 0.4691, 0.6437, 0.9111], ["O", 0.7309, 0.0297, 0.5243], ["O", 0.9425, 0.6532, 0.6952], ["O", 0.5231, 0.6521, 0.9626], ["O", 0.8336, 0.2586, 0.89], ["O", 0.4804, 0.7104, 0.6021], ["O", 0.6444, 0.629, 0.4506], ["O", 0.6908, 0.4584, 0.8576], ["O", 0.4912, 0.2642, 0.6445], ["O", 0.6524, 0.4372, 0.5439], ["Ta", 0.0433, 0.6101, 0.8078], ["Ta", 0.605, 0.6372, 0.6291], ["O", 0.4755, 0.484, 0.9018], ["O", 0.3959, 0.1235, 0.8178], ["Ta", 0.3608, 0.1879, 0.7666], ["Ta", 0.1634, 0.6125, 0.5056], ["Ta", 0.1644, 0.3166, 0.8404], ["O", 0.8022, 0.4354, 0.712], ["O", 0.0748, 0.4996, 0.4772], ["Ta", 0.6977, 0.3589, 0.9012], ["O", 0.3062, 0.2005, 0.9335], ["Ta", 0.7565, 0.0196, 0.8193], ["Ta", 0.626, 0.5784, 0.5031], ["O", 0.0832, 0.7311, 0.7618], ["O", 0.9759, 0.4078, 0.6551], ["O", 0.8936, 0.3622, 0.4503], ["O", 0.3398, 0.0251, 0.7444], ["O", 0.4332, 0.3712, 0.5653], ["O", 0.8961, 0.49, 0.5762], ["O", 0.7841, 0.8206, 0.8941], ["Ta", 0.1114, 0.7311, 0.708], ["O", 0.7147, 0.6493, 0.5873], ["O", 0.1814, 0.6832, 0.8317], ["O", 0.8217, 0.9414, 0.6375], ["O", 0.7939, 0.6091, 0.5123], ["O", 0.5548, 0.2826, 0.8947], ["Ta", 0.4226, 0.797, 0.5545], ["Ta", 0.6042, 0.1338, 0.5008], ["O", 0.5427, 0.922, 0.7014], ["Ta", 0.373, 0.939, 0.6997], ["O", 0.7892, 0.8417, 0.4616], ["Ta", 0.4732, 0.6039, 0.7388], ["Ta", 0.9136, 0.9014, 0.9173], ["O", 0.2674, 0.45, 0.95], ["Ta", 0.8794, 0.6547, 0.5586], ["O", 0.2838, 0.7408, 0.5394], ["O", 0.0847, 0.371, 0.7244], ["O", 0.991, 0.0627, 0.9117], ["O", 0.0938, 0.4608, 0.8325], ["Ta", 0.3383, 0.225, 0.6459], ["O", 0.4984, 0.2602, 0.7595], ["Sr", 0.0203, 0.2586, 0.5036], ["O", 0.3082, 0.6641, 0.9195], ["O", 0.3015, 0.2482, 0.7069], ["O", 0.898, 0.9912, 0.8524], ["O", 0.5648, 0.4974, 0.7638], ["O", 0.223, 0.2837, 0.5213], ["Ta", 0.8439, 0.9303, 0.5029], ["O", 0.3921, 0.8919, 0.8133], ["O", 0.2196, 0.0702, 0.8724]]}, "definitions": "The barrier for holes is the channel's valence edge less the insulator's, and that for electrons is the insulator's conduction edge less the channel's. By our own rule, the glass's valence edge passes over one filled level for every 20 anions, which in oxides usually puts it 0.2 to 0.7 eV under the highest, and with nitrogen can put it further. Its conduction edge passes over up to as many empty levels that are spread over fewer than ten atoms.", "run_times": ["r²SCAN and HSE06 on the channel's crystal in our DFT code (8 atoms): 46 s on 16 vCPUs (Intel Xeon).", "melt, quench and vibrations of the glass with PET-MAD, 6 runs (97 atoms): 2,061 to 2,220 s each on 4 vCPUs (AMD EPYC).", "r²SCAN relaxation of the glass in our DFT code, 6 runs (97 atoms): 237 to 556 s each on 16 vCPUs (AMD EPYC, Intel Xeon).", "levels of the glass in our DFT code, once with HSE06 and twice with dielectric-dependent PBE0, 6 runs (97 atoms): 220 to 418 s each on 16 vCPUs (AMD EPYC, Intel Xeon).", "melt and quench of the insulator on the channel with PET-MAD, 10 runs (227 atoms): 499 to 1,467 s each on 16 vCPUs (AMD EPYC, Intel Xeon).", "r²SCAN relaxation of the stack in our DFT code, 10 runs (227 atoms): 198 to 867 s each on 16 vCPUs (Intel Xeon)."]}